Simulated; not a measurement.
{"formula": "KGaSe2", "space_group": "C2/c", "property": "electric field gradients and quadrupole couplings", "method": {"name": "r²SCAN+rVV10", "program": "dft", "known_error": "In our tests on 74 crystals, 83 quadrupole couplings of various elements lay typically 10% from the measured ones, and within 25% four times in five, though small ones can be far off."}, "notes": ["The gradients are for atoms at rest. Vzz is the tensor's principal value of largest size. A coupling is the size of eQVzz/h, for the isotope's tabulated quadrupole moment Q (Stone, IAEA, INDC(NDS)-0833, 2021). A site's number counts its element's sites in the structure's order.", "The remaining notes are on the crystal's structure and ground state.", "The gap in r²SCAN+rVV10 is typically 20 to 30% too narrow, by our tests."], "caution": "Some of these results are doubtful; see the notes after them.", "values": {"sites": {"K1": {"Vzz_1e21_V_per_m2": -0.78, "asymmetry": 0.43, "isotope": "39K", "quadrupole_coupling_size_MHz": 1.14, "highest_NQR_line_MHz": 0.586}, "K2": {"Vzz_1e21_V_per_m2": 0.58, "asymmetry": 0.99, "isotope": "39K", "quadrupole_coupling_size_MHz": 0.847, "highest_NQR_line_MHz": 0.489}, "Ga1": {"Vzz_1e21_V_per_m2": 1.49, "asymmetry": 0.52, "Vzz_axis": "towards a neighbouring Se", "isotope": "69Ga", "quadrupole_coupling_size_MHz": 6.16, "highest_NQR_line_MHz": 3.22}, "Ga2": {"Vzz_1e21_V_per_m2": 1.54, "asymmetry": 0.55, "Vzz_axis": "towards a neighbouring Se", "isotope": "69Ga", "quadrupole_coupling_size_MHz": 6.36, "highest_NQR_line_MHz": 3.34}, "Se1": {"Vzz_1e21_V_per_m2": -24.2, "asymmetry": 0.53}, "Se2": {"Vzz_1e21_V_per_m2": -24.1, "asymmetry": 0.53}, "Se3": {"Vzz_1e21_V_per_m2": -25.6, "asymmetry": 0.54}, "Se4": {"Vzz_1e21_V_per_m2": -23.6, "asymmetry": 0.71}, "Se5": {"Vzz_1e21_V_per_m2": -24.1, "asymmetry": 0.53}}}, "structure": {"cell": {"a": 10.878, "b": 10.877, "c": 15.364, "beta": 100.21}, "sites": [["K", "8f", 0.0357, 0.1872, 0.3912], ["K", "8f", 0.216, 0.438, 0.1137], ["Ga", "8f", 0.1018, 0.1889, 0.6624], ["Ga", "8f", 0.1456, 0.4363, 0.8375], ["Se", "4e", 0, 0.4279, 0.25], ["Se", "4e", 0, 0.9468, 0.25], ["Se", "8f", 0.0464, 0.3129, 0.9354], ["Se", "8f", 0.2042, 0.0624, 0.5669], ["Se", "8f", 0.2405, 0.1876, 0.2499]], "relaxed_in": "r²SCAN+rVV10", "starting_structure": "a calculated one from the Materials Cloud three-dimensional crystals database, as copied in the data set Massive Atomic Diversity"}, "ground_state": {"method": "r²SCAN+rVV10", "program": "dft", "energy_above_hull_meV_per_atom": 0, "magnetic_order": "none"}, "notes_on_the_results": {"notes": ["By Löwdin's projections, Ga1's p orbital along the axis of Vzz holds 0.56 electrons, and the two across it 0.61 each on average; Ga2's p orbital along the axis of Vzz holds 0.56 electrons, and the two across it 0.60 each on average. These counts move charge from anions to cations, so they compare only between sites with like neighbours, and to about 0.03 electron. In our tests an imbalance of under 0.2 electron followed the gradient poorly.", "Where the asymmetry is near 1, Vzz's sign and axis say little."]}, "run_times": {"this_property": ["r²SCAN+rVV10 single point with electric field gradients (32 atoms, 48 k-points): 35 s on 16 vCPUs (AMD EPYC).", "r²SCAN+rVV10 single point (32 atoms, 48 k-points): 52 s on 16 vCPUs (AMD EPYC).", "Together these used 23 vCPU-minutes."]}}